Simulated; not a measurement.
{"formula": "Ti2VZn2", "space_group": "C2/m", "property": "electric field gradients and quadrupole couplings", "method": {"name": "r²SCAN", "program": "dft", "known_error": "In our tests on 74 crystals, none a known magnet or with a U, 83 quadrupole couplings lay typically 10% from the measured ones, but small ones can be far off, and in four salts with nearly degenerate d orbitals Fe's Mössbauer splittings were mostly 1.6 to 3 times too large."}, "notes": ["The gradients are for atoms at rest. Vzz is the tensor's principal value of largest size. A coupling is the size of eQVzz/h, for the isotope's tabulated quadrupole moment Q (Stone, IAEA, INDC(NDS)-0833, 2021).", "The gradients are those of the magnetic state, whose order, uneven filling of the orbitals or slight distortion can give a site a gradient or an asymmetry that the structure's symmetry forbids. Where it makes a site's atoms differ, the largest is given. An NQR line leaves out the hyperfine field of that order, which would split it.", "The remaining notes are on the crystal's structure and ground state.", "r²SCAN can give a metal moments that are too large, or that the real one lacks, and can choose the wrong order."], "caution": "Some of these results are doubtful; see the notes after them.", "values": {"sites": {"Ti": {"Vzz_1e21_V_per_m2": -2.07, "asymmetry": 0.62, "isotope": "49Ti", "quadrupole_coupling_size_MHz": 12.4, "highest_NQR_line_MHz": 2.54}, "V": {"Vzz_1e21_V_per_m2": 4.01, "asymmetry": 0.53, "Vzz_axis": "at 51° to its shortest bond (to Zn)", "isotope": "51V", "quadrupole_coupling_size_MHz": 5.04, "highest_NQR_line_MHz": 1.05}, "Zn": {"Vzz_1e21_V_per_m2": 3.81, "asymmetry": 0.74, "isotope": "67Zn", "quadrupole_coupling_size_MHz": 11.3, "highest_NQR_line_MHz": 3.11}}}, "structure": {"cell": {"a": 12.762, "b": 4.382, "c": 2.766, "beta": 101.56}, "sites": [["Ti", "4i", 0.4, 0, 0.1878], ["V", "2a", 0, 0, 0], ["Zn", "4i", 0.1968, 0, 0.4879]], "relaxed_in": "r²SCAN", "starting_structure": "a calculated one from the Alexandria database"}, "ground_state": {"method": "r²SCAN", "program": "dft", "energy_above_hull_meV_per_atom": 70, "magnetic_order": "antiferromagnetic"}, "notes_on_the_results": {"notes": ["By Löwdin's projections, V's d orbitals hold 4.05 electrons, and dxy + dx²−y² − (dxz + dyz)/2 − dz² is +0.07, with z along the axis of Vzz. These counts move charge from anions to cations, so they compare only between sites with like neighbours, and to about 0.03 electron. A positive imbalance makes Vzz more positive, but uneven p orbitals, which aren't counted, often outweigh it.", "At Ti and Zn, a coarser mesh of k-points may change the gradient by up to a quarter, or by 0.04 × 10²¹ V/m² where it is small."]}, "run_times": {"this_property": ["r²SCAN single point with electric field gradients, 2 runs (10 atoms, spin-polarised): 1.7 min (1,248 k-points) and 3.2 min (2,816 k-points) on 16 vCPUs (AMD EPYC).", "r²SCAN single point (10 atoms, 630 k-points, spin-polarised): 59 s on 16 vCPUs (AMD EPYC).", "Together these used 94 vCPU-minutes."]}}